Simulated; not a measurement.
{"formula": "CeTaO4", "space_group": "P2_1/c", "property": "orbital make-up of the electronic states", "method": {"name": "r²SCAN+U (U = 1 eV on Ce), with Löwdin's projections of the states", "program": "dft", "known_error": "We haven't tested it with a U on an f shell, and without a U another choice of orbitals often changes a share by 10 to 60% of itself, and typically moves a centre by 0.1 eV, or by 0.3 for an early metal's d and 0.7 for a metal's p."}, "notes": ["The DFT code projects the states on free atoms' orbitals, made orthogonal by Löwdin's method, and our own script averages over energy, so counts and shares are approximate.", "A shell's centre is the mean energy of the middle 80% of its filled states, over all its element's atoms, and its marks are the means around their 10% and 90% points. Its count includes its share of the bonds, so a formally empty shell has one too.", "What a shell has below the lowest energy that is counted, as in the 2s bands of N, O and F, is left out, so its count can be short.", "Energies are from the valence-band top, and states are counted down to −12 eV. A shell may have gaps between its marks, so its centre is a mean and needn't be a level. Weight in a distant band can pull a mark far out, and the centre too.", "The U lowers the filled states of the shell that it acts on and raises the empty ones, so these figures depend on its size.", "The shares of the highest filled and the lowest empty state are means over any states that are degenerate with them. Those within 0.3 eV can differ, since a flatter band nearby can outweigh that state.", "The rest of the states lies in shells that aren't named, such as most elements' outer s, or in no orbital, as between the atoms. Most metals' empty p shells aren't projected on, so their neighbours' counts and shares take in part of that weight.", "The d shell of Ce is wide enough to take in part of the neighbours' states, so its weight in the filled states can be too high.", "These states are calculated without spin–orbit coupling, which would split Ce 4f and Ta 5d.", "The remaining notes are on the crystal's structure and ground state.", "In our tests on UO₂, CeO₂ and CeF₃, the gap in r²SCAN+U was about 1 to 3 eV too narrow (against the measured gaps in Chen and Kaltsoyannis, J. Phys. Chem. C 126, 11426, 2022; Lukens et al., Chemical Science, 2023; and Itoh et al., Journal of Luminescence, 2009).", "r²SCAN+U can choose the wrong magnetic order, or give one to a crystal that really has none."], "caution": "The crystal's structure or ground state is in some doubt; see the notes after the results.", "structure": {"cell": {"a": 7.667, "b": 5.524, "c": 7.77, "beta": 100.59}, "sites": [["Ce", "4e", 0.1531, 0.2272, 0.3974], ["Ta", "4e", 0.3344, 0.7326, 0.1915], ["O", "4e", 0.1175, 0.518, 0.1694], ["O", "4e", 0.1688, 0.5063, 0.6334], ["O", "4e", 0.3328, 0.658, 0.9456], ["O", "4e", 0.4446, 0.0851, 0.7937]], "relaxed_in": "r²SCAN+U (U = 1 eV on Ce)", "starting_structure": "a measured one from the Crystallography Open Database"}, "values": {"filled_shells": {"Ce 5d": {"electrons_per_atom": 1.1, "centre_eV": -5.34, "lower_mark_eV": -6.9, "upper_mark_eV": -3.7}, "Ce 4f": {"electrons_per_atom": 1.2, "centre_eV": -0.42, "lower_mark_eV": -4.0, "upper_mark_eV": 0.0}, "Ta 5d": {"electrons_per_atom": 2.3, "centre_eV": -6.31, "lower_mark_eV": -7.4, "upper_mark_eV": -4.6}, "O 2p": {"electrons_per_atom": 4.8, "centre_eV": -4.82, "lower_mark_eV": -7.0, "upper_mark_eV": -3.3}}, "shares_within_0.3_eV_of_the_valence_band_top_percent": {"Ce 4f": 97, "O 2p": 1, "Ta 5d": 1}, "shares_within_0.3_eV_of_the_conduction_band_bottom_percent": {"Ta 5d": 75, "O 2p": 10, "Ce 4f": 9, "Ce 5d": 4, "the rest": 2}, "shares_of_the_highest_filled_state_percent": {"Ce 4f": 98, "O 2p": 1}, "shares_of_the_lowest_empty_state_percent": {"Ta 5d": 78, "Ce 4f": 10, "O 2p": 7, "Ce 5d": 4, "the rest": 2}, "other_spins_edge_below_the_valence_band_top_eV": 2.91, "other_spins_edge_above_the_conduction_band_bottom_eV": 0.03, "top_and_bottom_have_opposite_spins": false}, "ground_state": {"method": "r²SCAN+U", "program": "dft", "energy_above_hull_meV_per_atom": 0, "magnetic_order": "ferromagnetic", "kind_of_order_is_decided_in_this_method": false}, "notes_on_the_results": {"notes": ["The remaining notes are on the crystal's structure and ground state.", "The magnetic order is undecided, since the lowest states are too close to rank with confidence.", "The electrons with a U may settle in several states, and this is the lowest that a search found in this cell."]}, "run_times": {"this_property": ["r²SCAN+U single point with density of states (24 atoms, 80 k-points, 640-point k-mesh for the density of states, spin-polarised): 2.5 min on 16 vCPUs (AMD EPYC)."]}}